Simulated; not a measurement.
{"formula": "NiPd14Au", "space_group": "Amm2", "property": "magnetic ground state among collinear orders", "method": {"name": "r²SCAN", "program": "dft", "known_error": "On metals of V to Ni other than oxides and halides in our tests, it told rightly whether a magnet has a net moment or is an antiferromagnet in 82 of 96, made strong magnets' net moments 14% too large on average, and gave moments to 13 of 22 that have no magnetic order. Its competing phases and elements may have used any of our builds. Put on one zero, their energies agreed within 0.13 meV per atom in nine of ten, but about one magnetic run in fifty ended in another state."}, "notes": ["The moments are spins alone, and a site's is that within a sphere whose radius is about 0.4 of its atom's shortest bond.", "A label such as Pd1 counts that element's sites, in the structure's order.", "The values with spin–orbit coupling rest on a further run, with no atom moved and the spins started along c. All the others leave it out.", "Moments that are too large can reverse the polarisation's sign, as they do in iron.", "In our tests r²SCAN made most magnetic metals' net moments too large, a few by over half. A weak moment can be several times too large, and even a large one may not be real."], "caution": "Some of these results are doubtful; see the notes after them.", "structure": {"cell": {"a": 9.094, "b": 5.509, "c": 9.551}, "sites": [["Ni", "2a", 0, 0, 0], ["Pd", "2b", 0.5, 0, 0.1729], ["Pd", "2b", 0.5, 0, 0.6732], ["Pd", "4c", 0.2467, 0, 0.8406], ["Pd", "4c", 0.2522, 0, 0.3389], ["Pd", "4d", 0, 0.2499, 0.2554], ["Pd", "4e", 0.5, 0.2492, 0.9234], ["Pd", "8f", 0.2481, 0.247, 0.0892], ["Au", "2a", 0, 0, 0.5047]], "relaxed_in": "r²SCAN", "starting_structure": "a calculated one from the Alexandria database"}, "values": {"magnetic_order": "ferromagnetic", "kind_of_order_is_decided_in_this_method": true, "net_moment_μB_per_formula_unit": 6.26, "magnetisation_T": 0.3, "site_moments_μB": {"Ni": 1.28, "Pd1": 0.41, "Pd2": 0.4, "Pd3": 0.38, "Pd4": 0.35, "Pd5": 0.34, "Pd6": 0.44, "Pd7": 0.35, "Au": 0.06}, "spin_polarisation_at_fermi_level_percent": -74, "with_spin_orbit": {"sizes_of_spin_moments_μB": {"Ni": 1.27, "Pd": 0.35}, "net_spin_moment_μB_per_formula_unit": 5.86}, "without_it_on_the_same_k_points": {"sizes_of_spin_moments_μB": {"Ni": 1.27, "Pd": {"from": 0.33, "to": 0.43}}, "net_spin_moment_μB_per_formula_unit": 6.07}, "list_of_orders": [{"order": "parallel spins", "energy_meV_per_magnetic_atom": 0}, {"order": "spins opposed in none of the Ni–Ni pairs at 5.51 Å and all at 9.09 Å", "energy_meV_per_magnetic_atom": 74}, {"order": "spins opposed in 2/3 of the Ni–Ni pairs at 5.51 Å and none at 9.09 Å", "energy_meV_per_magnetic_atom": 75}, {"order": "spins opposed in 2/3 of the Ni–Ni pairs at 5.51 Å and all at 9.09 Å", "energy_meV_per_magnetic_atom": 76}]}, "ground_state": {"method": "r²SCAN", "program": "dft", "energy_above_hull_meV_per_atom": 29}, "notes_on_the_results": {"notes": ["By their coarse meshes of k-points, the list's energies can be several meV off.", "The polarisation is averaged over about 0.1 eV, and is negative since it favours the minority spin.", "This is the lowest state found from nine collinear starts. The list's distances and energies, per Ni, are from rougher runs with fewer k-points, on the structure relaxed from parallel spins. With the full k-points, and relaxed only where that promised a gain, the best other state lies 78 meV per Ni higher. Most of the moment lies outside the spheres of the atoms that count as magnetic, so these energies aren't couplings between those atoms' spins. The list leaves out further states, from +79 up."]}}